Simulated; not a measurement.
{"formula": "Na2NiPuO6", "space_group": "P2_1/c", "property": "magnetic ordering temperature, exchange couplings and magnons", "method": {"name": "r²SCAN+U (U = 2.4 eV on Ni and 1 eV on Pu) fit to collinear orders' energies, with a classical Monte Carlo", "program": "The DFT code and UppASD 6.0.2", "known_error": "On oxides and fluorides with a U it was mostly too low, and came within a quarter of the measured ordering temperature for 7 of 9 in our first test but only 1 of 11 in a second, where it gave 0.1 to 2 times the measured one, and it was far too high for a ferromagnetic iodide."}, "notes": ["The Curie–Weiss temperature is much rougher than an ordering temperature, and can have the wrong sign where couplings compete.", "With a U the couplings and magnons may still be too strong. Classical spins order too low, which can hide that in the temperature.", "The remaining notes are on the crystal's structure and ground state.", "In our tests on oxides, the gap in r²SCAN with a U missed measured ones by 0.5 eV on average, and was about as often too wide as too narrow.", "r²SCAN+U can choose the wrong magnetic order, or give one to a crystal that really has none."], "caution": "The crystal's structure or ground state is in some doubt; see the notes after the results.", "values": {"curie_temperature_K": null}, "structure": {"cell": {"a": 5.493, "b": 5.463, "c": 9.414, "beta": 125.81}, "sites": [["Na", "4e", 0.2417, 0.0329, 0.7456], ["Ni", "2a", 0, 0, 0], ["Pu", "2d", 0.5, 0, 0.5], ["O", "4e", 0.1596, 0.2214, 0.4583], ["O", "4e", 0.2567, 0.7221, 0.4563], ["O", "4e", 0.3205, 0.0237, 0.241]], "relaxed_in": "r²SCAN+U (U = 2.4 eV on Ni and 1 eV on Pu)", "starting_structure": "a calculated one from the Alexandria database"}, "ground_state": {"method": "r²SCAN+U", "program": "dft", "energy_above_hull_meV_per_atom": 104, "magnetic_order": "ferromagnetic"}, "notes_on_the_results": {"notes": ["Because of the f moments of Pu, none of the figures below is given as a value.", "The couplings are from the energies of collinear orders, with the relaxed crystal held. 13 runs were made, in cells of up to 40 atoms, of which 2 are left out, for moments that changed their sizes or directions. The k-meshes have 45 to 90 points.", "They are fitted to E = −Σ J e·e over pairs of unit vectors, so a positive J favours parallel spins. There are 7 couplings, out to 5.4 Å, which take in those of longer bonds. The fit misses the energies by 0.01 meV per spin, where those energies span 46 meV per spin. The spins are Ni 0.9 and Pu 1.1 μB, as their shares of the net moment when all are parallel. Spin–orbit coupling is left out, and the functional describes the f moments of Pu badly, so what follows may be far from the truth.", "The chief couplings in meV, each with the first atom's number of such neighbours: Ni–Pu +4.9 (2 at 3.82 Å), +20.0 (2 at 3.87 Å), +5.5 (2 at 3.87 Å); Ni–Ni −1.4 (4 at 5.44 Å), −0.9 (4 at 5.44 Å); Pu–Pu +0.05 (4 at 5.44 Å), −0.01 (4 at 5.44 Å).", "All of one atom's couplings add up to: Ni +51.6, Pu +61.0 meV.", "In the model this order is stable against every small turn, so no spiral, canting or other order lies lower.", "In a classical Monte Carlo (UppASD) it orders at 129 K, against 218 K in mean field. The Curie–Weiss temperature is +215 K for these classical spins.", "Magnons, by UppASD's linear spin-wave theory without anisotropy: their band is 247 meV wide, and the stiffness D of ħω = Dq² is 210 meV Å², the geometric mean of three principal values that run from 76 to 350. That is an exchange stiffness A of 1.5 pJ/m.", "With the same couplings, quantum spins that all had one S would have mean-field and Curie–Weiss temperatures (S + 1)/S times as large as these classical ones. But the model's moments differ in size, and if the real spins do too, no such factor holds.", "The remaining notes are on the crystal's structure and ground state.", "The ground state's moments on plutonium are the spins alone, without the orbital moments that spin–orbit coupling brings. The real moments on plutonium, and their order, may be quite different, or they may vanish."]}, "run_times": {"this_property": ["r²SCAN+U single point, 13 runs (spin-polarised): from 47 s (20 atoms, 90 k-points) to 1.8 min (40 atoms, 48 k-points) on 16 vCPUs (Intel Xeon), summing to 15 min.", "UppASD, classical Heisenberg Monte Carlo temperature scan with the model's ground state and spin waves (4 spins and 28 couplings per cell, supercells of some thousands of spins): 20 s on 16 vCPUs (AMD EPYC).", "Together these used 4.1 vCPU-hours."]}}